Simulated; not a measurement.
{"formula": "CoRh2Al8", "space_group": "Immm", "property": "orbital make-up of the electronic states", "method": {"name": "r²SCAN, with Löwdin's projections of the states", "program": "our DFT code", "known_error": "In our tests on 61 crystals, our DFT code and VASP agreed within 0.05 eV on a centre and 1 point on a share nine times in ten, but another choice of orbitals often changes a share by 10 to 60% of itself, and typically moves a centre by 0.1 eV, or by 0.3 for an early metal's d and 0.7 for a metal's p."}, "notes": ["Our DFT code projects the states on free atoms' orbitals, made orthogonal by Löwdin's method, and our own script averages over energy, so counts and shares are approximate.", "A shell's centre is the mean energy of the middle 80% of its filled states, over all its element's atoms, and its marks are the means around their 10% and 90% points. Its count includes its share of the bonds, so a formally empty shell has one too.", "Energies are from the Fermi level, and states are counted down to −12 eV, or −17 for Al 3p. A shell may have gaps between its marks, so its centre is a mean and needn't be a level. Weight in a distant band can pull a mark far out, and the centre too.", "Densities of states are of both spins, and are converged to about 5%, except beside narrow peaks and in dips. Those at the Fermi level are averaged over about 0.1 eV, so beside a steep edge they take in its tail.", "The rest of the states lies in shells that aren't named, such as most elements' outer s, or in no orbital, as between the atoms. Most metals' empty p shells aren't projected on, so their neighbours' counts and shares take in part of that weight.", "The remaining notes are on the crystal's structure and ground state.", "r²SCAN puts the magnetic metals Cr, Fe and Co too low in energy beside many of their compounds, so one that has been made can seem unstable, most of all where that element is among its competing phases."], "values": {"filled_shells": {"Co 3d": {"electrons_per_atom": 8.1, "centre_eV": -1.81, "lower_mark_eV": -3.3, "upper_mark_eV": -0.6}, "Rh 4d": {"electrons_per_atom": 8.5, "centre_eV": -3.51, "lower_mark_eV": -5.6, "upper_mark_eV": -1.7}, "Al 3p": {"electrons_per_atom": 2.1, "centre_eV": -4.47, "lower_mark_eV": -8.7, "upper_mark_eV": -1.1}}, "states_at_the_fermi_level_per_eV_per_atom": 0.26, "mean_states_per_eV_per_atom_in_ranges_from_the_fermi_level": {"−1.5 to 0 eV": 0.44, "−0.3 to 0 eV": 0.39, "0 to 0.3 eV": 0.18, "0 to 1.5 eV": 0.33}, "shares_at_the_fermi_level_percent": {"Al 3p": 48, "Co 3d": 22, "Rh 4d": 13, "the rest": 16}, "states_at_the_fermi_level_per_eV_per_atom_of_its_element": {"Co 3d": 0.65, "Rh 4d": 0.19, "Al 3p": 0.17}}, "structure": {"cell": {"a": 3.947, "b": 7.107, "c": 11.318}, "sites": [["Co", "2a", 0, 0, 0], ["Rh", "4i", 0, 0, 0.3088], ["Al", "4h", 0, 0.1934, 0.5], ["Al", "4j", 0.5, 0, 0.1422], ["Al", "8l", 0, 0.2732, 0.1588]], "relaxed_in": "r²SCAN", "starting_structure": "a calculated one from the Alexandria database"}, "ground_state": {"method": "r²SCAN", "program": "our DFT code", "energy_above_hull_meV_per_atom": 103, "magnetic_order": "none"}, "notes_on_the_results": {"notes": ["Within 1.5 eV of the Fermi level the density of states, per eV and atom and averaged over about 0.1 eV, is highest (0.65) at −1.45 eV. Within 1.5 eV of the Fermi level it is lowest (0.16) at +0.30 eV."]}, "run_times": {"this_property": ["Our DFT code, r²SCAN single point with density of states (11 atoms, 10×10×10 k-mesh, 19×19×19 k-mesh for the density of states): 33 s on 16 vCPUs (AMD EPYC)."]}}